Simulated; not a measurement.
{"formula": "Ba(N3)Cl", "space_group": "P2_1/m", "property": "band gap under pressure", "method": {"name": "r²SCAN, from cells of slightly less and more volume with the shape and atoms relaxed, at 0 K", "program": "dft", "known_error": "In our tests of r²SCAN on nine mostly stiff crystals without moments, the gap's dE/d ln V was on average 1.0 eV from the measured one and its dE/dP 7 meV per GPa, though a soft crystal's error per GPa can be many times that."}, "notes": ["The remaining notes are on the crystal's structure and ground state.", "r²SCAN makes azides too stable beside N₂. So an azide can seem stable though the real one would release energy by giving off N₂.", "The gap in r²SCAN is typically 20 to 30% too narrow, by our tests."], "caution": "Some of these results are doubtful; see the notes after them.", "values": {"gap_slope_with_pressure_meV_per_GPa": -14.9, "gap_slope_with_log_volume_eV": 0.56, "least_direct_gap_slope_with_log_volume_eV": -0.02, "hydrostatic_bulk_modulus_GPa": 37.5}, "structure": {"cell": {"a": 5.6, "b": 4.519, "c": 7.838, "beta": 101.45}, "sites": [["Ba", "2e", 0.1842, 0.25, 0.2625], ["N", "2e", 0.1388, 0.25, 0.8788], ["N", "2e", 0.3457, 0.25, 0.8669], ["N", "2e", 0.5507, 0.25, 0.8572], ["Cl", "2e", 0.7373, 0.25, 0.4467]], "relaxed_in": "r²SCAN", "starting_structure": "a calculated one from the Materials Project"}, "ground_state": {"method": "r²SCAN", "program": "dft", "energy_above_hull_meV_per_atom": 20, "band_gap_eV": 4.53, "magnetic_order": "none"}, "notes_on_the_results": {"notes": ["With 2% less and more volume (steps of 0.02 in ln V), and the shape and atoms relaxed, the pressure changes by +0.79 and −0.71 GPa, which is a bulk modulus of 37.5 GPa. Each 1% of volume changes a by 0.22%, b by 0.30% and c by 0.45%, and the angles too.", "The r²SCAN gap changes by −13 meV when squeezed and by +10 meV when stretched, so dE/d ln V is 0.56 eV and dE/dP is −14.9 meV per GPa.", "The least direct gap changes by 0 meV when squeezed and by −1 meV when stretched, so its dE/d ln V is −0.02 eV and its dE/dP is 0.7 meV per GPa.", "A slope of under 1 eV in the volume is within the method's error, so even its sign is unsure."]}, "run_times": {"this_property": ["r²SCAN relaxation in a fixed cell, 7 runs (10 atoms, 192 k-points): from 8 s (3 steps) to 25 s (5 steps) on 16 vCPUs (AMD EPYC), summing to 94 s.", "r²SCAN single point with band energies, 3 runs (10 atoms, 48 k-points, bands at 56 k-points): 13 s each on 4 vCPUs (AMD EPYC), summing to 39 s.", "Together these used 28 vCPU-minutes."]}}